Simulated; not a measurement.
{"material": "amorphous SiO₂/largely crystalline HfO₂ with an oxide layer of 50% P and 50% Tc", "family": "dipole layers between amorphous silica and largely crystalline hafnia", "design": {"dopant": "P", "codopant": "Tc", "share": 50}, "added_cations_1e14_per_cm2": {"P": 3.63, "Tc": 3.63}, "method": "Learned potentials made this structure. NEP89 quenched the two films, and PET-MAD relaxed them, and then, with every mass set to 25 u, melted the middle of the stack at 5000 K, held it at 3200 K for 4.5 ps, cooled it to 1400 K in 9 ps and then to 100 K, and relaxed it. r²SCAN at 500 eV (PAW, Γ point, dipole correction) then relaxed it for up to 12 steps, towards 0.12 eV/Å. Atoms tagged 0 stayed where the potentials put them, and those tagged 2 moved as one body. The undoped stacks' and crystalline oxides' values were calculated beforehand in the DFT code, with the same PAW files. A threshold shift is the vacuum step of a blank, which is the same stack with a layer of HfO₂, less this stack's. In trials with P alone, no chain of bonds joined the silica to the hafnia in 3 of 16 cells. The shift of such a cell is that of two separate faces with the oxide between them, and not of a bonded gate stack. In trials with Tc alone, no chain of bonds joined the silica to the hafnia in 8 of 11 cells. The shift of such a cell is that of two separate faces with the oxide between them, and not of a bonded gate stack.", "check_against_measurements": "This method missed its check: for six elements, differences between mean shifts were 0.32 V off, where 0.25 was allowed and predicting no change gives 0.44. That supports a large change's direction, and not its size. The other quantities are unchecked. No measured shift was compared for P. No measured shift was compared for Tc.", "limits": "There is no silicon channel, gate metal or fixed charge, and the layer was put at the interface by hand. The potentials have no explicit long-range electrostatics. PET-MAD's energies favour large dipoles more than r²SCAN's do, so it probably exaggerates differences between layers. The slab's free faces can set its gap. The melt's height is fixed by an assumed volume for each oxide, which the added thickness mostly repeats.", "note": "This is one small glass. Its step scatters from glass to glass by 0.6 to 1.2 V, depending on the layer, so only the mean of many is a prediction. A state's shares are as the DFT code divides it among the atoms, and another division would give other shares.", "zero_of_the_shifts": "The blank only adds HfO₂ to HfO₂, which should shift nothing, yet its vacuum step lies 0.26 ± 0.05 V from that of the stack with no layer, for an unknown cause. So the zero of these shifts is unsure by about that much, and those from the blank were mostly more negative than the measured ones.", "r2SCAN": {"vacuum_step_hafnia_less_silica_eV": -0.345, "slab_gap_eV": 1.249, "highest_filled_state_shares": {"O": 0.94, "Si": 0.0, "Hf": 0.05, "P": 0.0, "Tc": 0.01}, "lowest_empty_state_shares": {"O": 0.48, "Si": 0.0, "Hf": 0.03, "P": 0.0, "Tc": 0.49}, "threshold_shift_V": -0.709, "largest_force_left_eV_per_angstrom": 0.09, "dopants": {"P": {"effective_coordination_number": 3.87, "oxygen_bond_angstrom": 1.532, "share_of_its_oxygens_on_Si": 0.13, "share_of_its_oxygens_on_Hf": 0.67}, "Tc": {"effective_coordination_number": 4.13, "oxygen_bond_angstrom": 1.742, "share_of_its_oxygens_on_Si": 0.0, "share_of_its_oxygens_on_Hf": 0.61}}, "Si_O_Si_bridges": 47, "oxygens_on_one_Si": 2, "O_O_bonds": 0}, "structure_from_the_learned_potentials": {"cell_angstrom": [10.5, 10.5, 31.0], "elements": "O Si O O O Si Si Si Si O O Si O O Si O O Si O O O Si O O O O O Si Si Si O O O O O Si O Si O Si O O O Si Si O O O Si Si O O Si O Si O O O O O O Si O O Si O O O O O O Si Hf O O Hf O Hf O Hf O O Hf O Hf O O O O O Hf Hf Hf O O Hf O O O Hf O Hf O Hf O O O O Hf Hf Hf Hf O Hf O O O Hf O O O O O Hf O Hf O O O O Hf O O O O Hf O O O O O Hf O O O O O O P O O O O Tc O O O O O P Tc O P O P O O O O Tc O O O O Tc O", "tags": "00010110100001111010110111100011010001011100000110011110100001100101011122221121112222111111222122112222111122111222211221212211111221112122221111111111111111111111111111111111", "positions_angstrom": [[9.705, 2.914, 5.085], [5.353, 4.503, 6.496], [2.316, 9.972, 5.61], [6.222, 3.396, 10.3], [0.91, 6.389, 7.426], [9.22, 6.109, 11.736], [4.621, 0.244, 12.671], [0.956, 6.766, 5.827], [1.538, 7.054, 11.461], [6.154, 0.969, 7.692], [7.594, 1.298, 5.523], [10.492, 2.656, 8.236], [0.578, 3.699, 7.14], [7.274, 8.41, 10.17], [4.876, 2.586, 10.756], [1.497, 7.229, 9.841], [1.931, 10.097, 10.101], [9.18, 1.547, 5.862], [5.668, 10.236, 9.804], [6.654, 5.392, 6.117], [1.242, 3.406, 11.362], [1.822, 9.889, 11.709], [1.204, 1.643, 8.614], [0.277, 10.227, 12.154], [2.742, 7.876, 18.114], [5.212, 1.616, 12.014], [9.371, 4.512, 11.849], [7.882, 5.614, 7.122], [3.874, 9.891, 6.147], [2.011, 6.292, 8.612], [0.067, 6.885, 12.111], [6.331, 6.084, 9.812], [5.508, 2.968, 5.979], [2.405, 5.743, 11.793], [10.183, 0.298, 5.512], [0.75, 9.684, 6.075], [4.953, 0.424, 5.444], [7.598, 7.05, 9.429], [9.308, 1.839, 7.46], [2.426, 4.402, 10.889], [9.892, 0.118, 9.754], [3.816, 3.693, 11.198], [0.666, 5.363, 5.003], [6.073, 1.426, 6.126], [3.725, 6.947, 6.309], [9.153, 5.271, 6.278], [5.13, 4.514, 8.117], [2.24, 4.833, 9.318], [10.149, 3.309, 11.12], [10.303, 4.247, 5.819], [4.221, 5.457, 5.852], [9.9, 3.386, 9.53], [0.853, 0.106, 9.019], [7.983, 10.412, 11.527], [6.315, 4.579, 9.212], [3.804, 10.355, 7.711], [9.543, 1.949, 11.704], [2.442, 7.147, 5.373], [4.506, 8.368, 6.072], [0.769, 9.697, 7.709], [0.193, 8.203, 5.61], [6.654, 9.662, 10.941], [5.605, 9.536, 12.19], [7.91, 7.113, 7.773], [4.909, 0.551, 8.66], [2.171, 8.369, 12.114], [7.689, 4.542, 8.343], [4.267, 1.804, 9.468], [3.37, 6.848, 7.905], [3.034, 0.237, 12.35], [8.9, 6.471, 10.198], [9.52, 0.382, 11.313], [0.881, 6.614, 25.558], [0.873, 2.612, 23.99], [0.881, 5.137, 24.174], [4.379, 1.36, 25.57], [8.24, 9.084, 20.232], [4.418, 9.898, 21.529], [2.631, 5.463, 25.99], [1.128, 1.486, 22.147], [3.941, 3.204, 20.042], [10.121, 0.137, 19.151], [6.128, 4.023, 24.464], [6.131, 0.212, 25.997], [0.877, 1.357, 25.57], [7.877, 10.39, 24.176], [8.659, 5.962, 18.725], [4.022, 0.112, 19.434], [2.687, 9.061, 22.372], [2.046, 6.581, 21.204], [8.777, 5.329, 20.654], [4.487, 2.62, 21.899], [7.879, 6.613, 25.561], [4.376, 7.86, 23.982], [0.879, 10.392, 24.168], [7.654, 6.673, 17.261], [2.628, 2.654, 25.944], [7.874, 2.613, 23.984], [5.747, 1.132, 21.624], [4.615, 8.727, 18.525], [6.132, 7.903, 25.938], [7.878, 1.361, 25.568], [4.38, 10.388, 24.181], [2.629, 4.021, 24.468], [9.486, 1.177, 22.075], [1.287, 4.458, 19.21], [2.741, 3.912, 22.273], [10.021, 3.513, 14.465], [6.129, 9.275, 24.466], [9.628, 9.278, 24.454], [7.772, 7.933, 21.921], [2.733, 4.94, 20.516], [6.178, 9.108, 22.372], [4.38, 6.608, 25.565], [2.623, 7.906, 25.935], [9.621, 2.657, 25.946], [7.875, 7.863, 23.976], [0.926, 8.086, 21.778], [6.346, 4.989, 17.028], [9.63, 5.468, 25.988], [4.378, 5.137, 24.175], [5.97, 6.594, 14.23], [9.629, 7.908, 25.925], [4.096, 1.876, 18.468], [4.376, 2.609, 23.985], [2.628, 9.274, 24.46], [0.781, 10.224, 21.21], [9.236, 3.926, 22.215], [9.5, 9.131, 22.326], [4.078, 5.714, 19.097], [7.78, 2.508, 21.829], [9.63, 0.213, 25.986], [6.129, 5.461, 25.989], [3.062, 1.104, 22.021], [8.084, 1.161, 20.165], [7.927, 2.4, 18.458], [2.624, 0.211, 25.989], [7.174, 6.241, 21.21], [7.878, 5.14, 24.173], [0.881, 7.862, 23.972], [6.126, 2.654, 25.939], [9.627, 4.025, 24.469], [6.153, 3.689, 22.368], [0.753, 9.546, 17.138], [8.258, 6.195, 15.318], [4.63, 8.307, 20.391], [6.335, 9.853, 18.274], [7.778, 3.599, 20.086], [7.341, 9.98, 17.153], [0.268, 6.872, 17.083], [8.081, 8.673, 16.903], [6.484, 10.352, 15.839], [3.98, 3.797, 17.29], [9.38, 10.391, 20.612], [9.728, 6.792, 21.634], [7.287, 4.426, 13.893], [5.834, 7.224, 17.882], [3.861, 6.231, 16.275], [8.024, 1.699, 14.197], [4.881, 0.001, 15.79], [1.017, 8.109, 17.954], [0.88, 2.454, 20.473], [0.911, 2.947, 18.998], [4.671, 0.24, 14.286], [7.314, 6.045, 14.106], [10.028, 2.864, 18.402], [1.986, 2.199, 18.238], [8.135, 3.255, 16.463], [8.278, 0.643, 17.36], [4.66, 5.364, 17.447], [4.271, 9.264, 16.367], [6.025, 2.275, 18.379], [8.065, 6.543, 12.805], [4.398, 1.237, 16.498], [8.403, 3.222, 14.756], [0.399, 8.165, 19.593]]}, "structure_after_r2SCAN": {"cell_angstrom": [10.5, 10.5, 31.0], "elements": "O Si O O O Si Si Si Si O O Si O O Si O O Si O O O Si O O O O O Si Si Si O O O O O Si O Si O Si O O O Si Si O O O Si Si O O Si O Si O O O O O O Si O O Si O O O O O O Si Hf O O Hf O Hf O Hf O O Hf O Hf O O O O O Hf Hf Hf O O Hf O O O Hf O Hf O Hf O O O O Hf Hf Hf Hf O Hf O O O Hf O O O O O Hf O Hf O O O O Hf O O O O Hf O O O O O Hf O O O O O O P O O O O Tc O O O O O P Tc O P O P O O O O Tc O O O O Tc O", "tags": "00010110100001111010110111100011010001011100000110011110100001100101011122221121112222111111222122112222111122111222211221212211111221112122221111111111111111111111111111111111", "positions_angstrom": [[9.705, 2.914, 5.085], [5.353, 4.503, 6.496], [2.316, 9.972, 5.61], [6.231, 3.405, 10.291], [0.91, 6.389, 7.426], [9.252, 6.148, 11.722], [4.645, 0.301, 12.691], [0.956, 6.766, 5.827], [1.587, 7.075, 11.452], [6.154, 0.969, 7.692], [7.594, 1.298, 5.523], [10.492, 2.656, 8.236], [0.578, 3.699, 7.14], [7.262, 8.425, 10.176], [4.886, 2.598, 10.736], [1.518, 7.245, 9.832], [1.951, 10.115, 10.101], [9.18, 1.547, 5.862], [5.66, 10.239, 9.813], [6.654, 5.392, 6.117], [1.238, 3.448, 11.37], [1.852, 9.914, 11.712], [1.204, 1.643, 8.614], [0.304, 10.246, 12.152], [2.756, 8.213, 18.136], [5.239, 1.642, 11.986], [9.359, 4.542, 11.833], [7.882, 5.614, 7.122], [3.874, 9.891, 6.147], [2.011, 6.292, 8.612], [0.119, 6.888, 12.091], [6.346, 6.091, 9.814], [5.508, 2.968, 5.979], [2.464, 5.769, 11.774], [10.183, 0.298, 5.512], [0.75, 9.684, 6.075], [4.953, 0.424, 5.444], [7.604, 7.071, 9.43], [9.308, 1.839, 7.46], [2.436, 4.418, 10.886], [9.904, 0.12, 9.759], [3.82, 3.697, 11.179], [0.666, 5.363, 5.003], [6.073, 1.426, 6.126], [3.725, 6.947, 6.309], [9.153, 5.271, 6.278], [5.13, 4.514, 8.117], [2.229, 4.834, 9.314], [10.148, 3.333, 11.118], [10.303, 4.247, 5.819], [4.221, 5.457, 5.852], [9.906, 3.398, 9.525], [0.86, 0.107, 9.023], [7.999, 10.423, 11.527], [6.318, 4.59, 9.21], [3.804, 10.355, 7.711], [9.562, 1.964, 11.7], [2.442, 7.147, 5.373], [4.506, 8.368, 6.072], [0.769, 9.697, 7.709], [0.193, 8.203, 5.61], [6.655, 9.681, 10.958], [5.616, 9.578, 12.219], [7.91, 7.113, 7.773], [4.909, 0.551, 8.66], [2.211, 8.394, 12.102], [7.689, 4.542, 8.343], [4.272, 1.814, 9.451], [3.37, 6.848, 7.905], [3.06, 0.264, 12.357], [8.919, 6.509, 10.187], [9.537, 0.394, 11.319], [0.879, 6.994, 25.563], [0.871, 2.992, 23.995], [0.879, 5.517, 24.179], [4.377, 1.74, 25.575], [8.284, 9.396, 20.223], [4.423, 10.246, 21.528], [2.629, 5.844, 25.995], [1.125, 1.867, 22.159], [3.95, 3.527, 20.029], [10.13, 0.497, 19.188], [6.126, 4.403, 24.469], [6.129, 0.592, 26.001], [0.875, 1.737, 25.575], [7.875, 10.771, 24.181], [8.695, 6.313, 18.729], [4.058, 0.425, 19.416], [2.684, 9.404, 22.359], [2.033, 6.929, 21.165], [8.78, 5.687, 20.674], [4.481, 2.972, 21.91], [7.877, 6.993, 25.566], [4.374, 8.241, 23.987], [0.877, 10.772, 24.173], [7.707, 6.965, 17.245], [2.626, 3.034, 25.949], [7.872, 2.993, 23.989], [5.727, 1.487, 21.613], [4.664, 9.008, 18.552], [6.13, 8.283, 25.943], [7.876, 1.742, 25.573], [4.378, 10.768, 24.186], [2.627, 4.402, 24.473], [9.501, 1.54, 22.105], [1.324, 4.797, 19.201], [2.746, 4.282, 22.26], [10.069, 3.746, 14.493], [6.127, 9.655, 24.471], [9.626, 9.658, 24.459], [7.756, 8.292, 21.919], [2.767, 5.295, 20.502], [6.185, 9.483, 22.37], [4.378, 6.988, 25.57], [2.621, 8.286, 25.94], [9.619, 3.038, 25.951], [7.873, 8.243, 23.98], [0.935, 8.42, 21.792], [6.423, 5.292, 17.003], [9.628, 5.848, 25.993], [4.376, 5.517, 24.18], [6.065, 6.843, 14.24], [9.627, 8.288, 25.93], [4.119, 2.201, 18.465], [4.374, 2.989, 23.99], [2.626, 9.654, 24.465], [0.786, 10.572, 21.242], [9.245, 4.288, 22.223], [9.492, 9.512, 22.332], [4.132, 6.033, 19.083], [7.783, 2.873, 21.851], [9.628, 0.594, 25.991], [6.127, 5.842, 25.994], [3.045, 1.456, 22.037], [8.048, 1.468, 20.225], [7.958, 2.682, 18.502], [2.622, 0.591, 25.994], [7.171, 6.596, 21.204], [7.876, 5.52, 24.178], [0.879, 8.242, 23.976], [6.124, 3.034, 25.944], [9.625, 4.405, 24.474], [6.15, 4.043, 22.365], [0.773, 9.898, 17.142], [8.357, 6.41, 15.303], [4.651, 8.627, 20.418], [6.378, 10.136, 18.296], [7.818, 3.932, 20.088], [7.377, 10.274, 17.169], [0.304, 7.219, 17.078], [8.095, 8.968, 16.86], [6.511, 10.687, 15.87], [4.048, 4.107, 17.268], [9.392, 10.729, 20.653], [9.714, 7.154, 21.663], [7.314, 4.62, 13.936], [5.894, 7.509, 17.901], [3.945, 6.554, 16.272], [8.094, 1.907, 14.208], [4.91, 0.266, 15.815], [1.036, 8.46, 17.952], [0.88, 2.794, 20.456], [0.93, 3.294, 18.984], [4.701, 0.425, 14.296], [7.389, 6.25, 14.12], [10.048, 3.225, 18.38], [2.003, 2.54, 18.225], [8.164, 3.488, 16.464], [8.327, 0.92, 17.397], [4.732, 5.671, 17.438], [4.339, 9.515, 16.398], [6.056, 2.595, 18.352], [8.126, 6.658, 12.782], [4.377, 1.503, 16.484], [8.456, 3.43, 14.773], [0.42, 8.507, 19.587]]}, "run_times": ["melt and quench of 2 cells with the learned potential PET-MAD, 64 runs (176 atoms): 3,109 to 8,227 s each on 4 vCPUs (AMD EPYC, Intel Xeon).", "r²SCAN relaxation, 126 runs (176 atoms): 161 to 2,006 s each on 16 vCPUs (AMD EPYC, Intel Xeon).", "HSE06 single point, 3 runs (176 atoms): 823 to 1,023 s each on 16 vCPUs (AMD EPYC)."]}